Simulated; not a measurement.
{"formula": "BiSiTe3", "space_group": "P-31m", "property": "Seebeck coefficient against doping and temperature", "of": {"carriers": "electrons"}, "method": {"name": "Boltzmann equation at a constant relaxation time, on r²SCAN's bands with spin–orbit coupling and without rVV10", "program": "The DFT code and BoltzTraP2 26.3.1", "known_error": "In our tests on 18 doped crystals with gaps under 1 eV in r²SCAN, it missed 76 measured coefficients by 24 μV/K in the median, and nine in ten by under 100."}, "notes": ["BoltzTraP2 interpolated the bands from 92 k-points that symmetry leaves distinct, and misses further points near the edges by about 2 meV.", "The undoped values hang on the gap, and the coefficient above all on the assumption that electrons and holes have the same relaxation time. At 300 K they hold only for a perfect crystal, since a real one's defects can outnumber so few carriers.", "Each mass is that of one parabolic band with as many electrons and the same conductivity or Seebeck coefficient. Those are of the electrons alone, and count the undoped crystal's own among them.", "The values without an axis are for grains of all orientations side by side.", "While one sign of carrier conducts, the coefficient depends on how the relaxation time changes with energy, and not on its length. The second set of values has scattering in proportion to the density of states, which in doped crystals missed measurements by more, nearly always falling short, and sometimes had the wrong sign.", "Doping only moves the Fermi level in the static crystal's bands, which is crude at 10²¹ per cm³. Phonon drag and polarons are left out, and whether the crystal can be so doped or so heated isn't calculated.", "The remaining notes are on the crystal's structure and ground state.", "The ground state's two gaps alone don't show whether spin–orbit coupling has inverted the bands.", "Without spin–orbit coupling, the gap in r²SCAN+rVV10 of a compound of Pb, Bi or Po can be far wider than the real one, as it is in PbTe and Bi₂Te₃.", "With spin–orbit coupling a gap in r²SCAN+rVV10 is usually too narrow, unless the bands are inverted, so it needn't be nearer the real one than the gap without."], "caution": "Some of these results are doubtful; see the notes after them.", "structure": {"cell": {"a": 7.294, "c": 7.306}, "sites": [["Bi", "2c", "1/3", "2/3", 0], ["Si", "2e", 0, 0, 0.1584], ["Te", "6k", 0.3265, 0, 0.2725]], "relaxed_in": "r²SCAN+rVV10", "starting_structure": "a calculated one, made by putting other elements into a structure from the Materials Project or the Crystallography Open Database and relaxing it with the learned potential PET-OMat"}, "values": {"net_doping_per_cm3": [1e+18, 1e+19, 1e+20, 1e+21], "seebeck_coefficient_microvolt_per_K": {"300 K": [-263, -110, -46, null], "600 K": [-220, -200, -103, null], "900 K": [-82, -190, -159, -83]}, "seebeck_coefficient_with_scattering_by_density_of_states_microvolt_per_K": {"300 K": [-190, -46, 12, null], "600 K": [-218, -109, 5, null], "900 K": [-153, -138, -24, 13]}, "seebeck_coefficient_by_axis_microvolt_per_K": {"a": {"300 K": [-263, -110, -47, null], "600 K": [-255, -201, -101, null], "900 K": [-132, -209, -152, -67]}, "c": {"300 K": [-256, -104, -40, null], "600 K": [49, -185, -132, null], "900 K": [176, -35, -230, -149]}}, "conductivity_over_relaxation_time_1e18_per_ohm_m_s": {"300 K": [0.18, 1.5, 8.1, null], "600 K": [0.25, 1.2, 7.3, null], "900 K": [0.87, 1.3, 6.3, 33]}, "conductivity_over_relaxation_time_by_axis_1e18_per_ohm_m_s": {"a": {"300 K": [0.26, 2.1, 11, null], "600 K": [0.34, 1.7, 10, null], "900 K": [1.1, 1.7, 8.7, 40]}, "c": {"300 K": [0.044, 0.34, 1.6, null], "600 K": [0.088, 0.28, 1.6, null], "900 K": [0.42, 0.41, 1.7, 19]}}, "undoped_seebeck_coefficient_microvolt_per_K": {"300 K": -232, "600 K": -124, "900 K": -62}, "undoped_seebeck_coefficient_with_scattering_by_density_of_states_microvolt_per_K": {"300 K": -352, "600 K": -218, "900 K": -152}, "undoped_seebeck_coefficient_by_axis_microvolt_per_K": {"a": {"300 K": -324, "600 K": -188, "900 K": -116}, "c": {"300 K": 239, "600 K": 211, "900 K": 198}}, "undoped_conductivity_over_relaxation_time_1e18_per_ohm_m_s": {"300 K": 0.0058, "600 K": 0.2, "900 K": 0.85}, "undoped_conductivity_over_relaxation_time_by_axis_1e18_per_ohm_m_s": {"a": {"300 K": 0.0073, "600 K": 0.25, "900 K": 1.1}, "c": {"300 K": 0.0028, "600 K": 0.093, "900 K": 0.44}}, "undoped_carriers_of_each_sign_per_cm3": {"300 K": 2.2e+16, "600 K": 1e+18, "900 K": 6.2e+18}, "fermi_level_above_the_conduction_band_bottom_eV": {"300 K": [-0.01, 0.08, 0.27, null], "600 K": [-0.07, 0.04, 0.24, null], "900 K": [-0.07, -0.01, 0.19, 0.48]}, "conductivity_mass_in_electron_masses": {"300 K": [0.15, 0.19, 0.35, null], "600 K": [0.21, 0.23, 0.38, null], "900 K": [0.31, 0.32, 0.45, 0.85]}, "seebeck_mass_in_electron_masses": {"300 K": [0.16, 0.19, 0.34, null], "600 K": [0.21, 0.23, 0.4, null], "900 K": [0.31, 0.33, 0.49, 0.96]}, "highest_power_factor_over_relaxation_time_1e10_W_per_m_K2_s": {"300 K": 7.0, "600 K": 16, "900 K": 25}, "doping_at_that_power_factor_per_cm3": {"300 K": 7e+20, "600 K": 6e+20, "900 K": 6e+20}, "seebeck_coefficient_at_that_power_factor_microvolt_per_K": {"300 K": -48, "600 K": -79, "900 K": -106}, "with_a_coefficient_of_at_least_100_microvolt_per_K": {"highest_power_factor_over_relaxation_time_1e10_W_per_m_K2_s": {"300 K": 1.8, "600 K": 8.4}, "doping_at_that_power_factor_per_cm3": {"300 K": 7e+18, "600 K": 1e+20}, "seebeck_coefficient_at_that_power_factor_microvolt_per_K": {"300 K": -126, "600 K": -100}}, "gap_of_these_bands_eV": 0.25}, "ground_state": {"method": "r²SCAN+rVV10", "program": "dft", "energy_above_hull_meV_per_atom": 0, "magnetic_order": "none"}, "notes_on_the_results": {"notes": ["The undoped crystal's own electrons and holes change the coefficient by 10 μV/K or more up to 10¹⁸ per cm³ at 600 K and up to 10¹⁹ at 900 K, and the second set's often at heavier doping and lower temperature too. Those values hang on the gap, and on giving electrons and holes the same relaxation time. r²SCAN usually makes a gap too narrow. HSE06 gives these bands a gap of 0.34 eV.", "The bands have a gap of 0.25 eV, against a gap of 0.97 eV without spin–orbit coupling.", "Within 0.3 eV of their bottom, the conduction bands have minima at A (one valley). Valleys with a barrier of under 15 meV between them count as one.", "A null Seebeck coefficient at one doping is where the Fermi level would lie over 0.5 eV beyond the gap, which wasn't calculated.", "The highest power factor is sought among the dopings of 10¹⁷ to 10²¹ per cm³ that give the coefficient the carriers' own sign, and leave the Fermi level within 0.5 eV of the gap. At 300 and 600 K its coefficient is under 100 μV/K in size, so the carriers' own conduction of heat would leave a poor thermoelectric."]}, "run_times": {"this_property": ["r²SCAN single point, 2 runs (10 atoms): 8 s (4×4×4 k-mesh) and 16 s (5×5×5 k-mesh) on 4 vCPUs (Intel Xeon).", "r²SCAN single point with band energies, 2 runs (10 atoms, 4×4×4 k-mesh): 8 s (bands at 10 k-points) and 12 s (bands at 34 k-points) on 4 vCPUs (AMD EPYC).", "r²SCAN+SOC single point with band energies, 4 runs (10 atoms, 4×4×4 k-mesh): from 12 s (bands at 6 k-points) to 36 s (bands at 79 k-points) on 16 vCPUs (AMD EPYC), summing to 81 s.", "BoltzTraP2, band interpolation and Boltzmann transport (10 atoms, 6 bands, 92 irreducible k-points): 5 s on 4 vCPUs (AMD EPYC).", "BoltzTraP2, band interpolation and search for valleys (10 atoms, 6 bands, 92 irreducible k-points): 3 s on 4 vCPUs (AMD EPYC).", "Together these used 25 vCPU-minutes."]}}